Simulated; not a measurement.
{"material": "amorphous SiO₂/largely crystalline HfO₂ with an oxide layer of 50% Hg and 50% Ta", "family": "dipole layers between amorphous silica and largely crystalline hafnia", "design": {"dopant": "Hg", "codopant": "Ta", "share": 50}, "added_cations_1e14_per_cm2": {"Hg": 3.63, "Ta": 3.63}, "method": "Learned potentials made this structure. NEP89 quenched the two films, and PET-MAD relaxed them, and then, with every mass set to 25 u, melted the middle of the stack at 5000 K, held it at 3200 K for 4.5 ps, cooled it to 1400 K in 9 ps and then to 100 K, and relaxed it. r²SCAN at 500 eV (PAW, Γ point, dipole correction) then relaxed it for up to 12 steps, towards 0.12 eV/Å. Atoms tagged 0 stayed where the potentials put them, and those tagged 2 moved as one body. The undoped stacks' and crystalline oxides' values were calculated beforehand in the DFT code, with the same PAW files. A threshold shift is the vacuum step of a blank, which is the same stack with a layer of HfO₂, less this stack's.", "check_against_measurements": "This method missed its check: for six elements, differences between mean shifts were 0.32 V off, where 0.25 was allowed and predicting no change gives 0.44. That supports a large change's direction, and not its size. The other quantities are unchecked. No measured shift was compared for Hg.", "limits": "There is no silicon channel, gate metal or fixed charge, and the layer was put at the interface by hand. The potentials have no explicit long-range electrostatics. PET-MAD's energies favour large dipoles more than r²SCAN's do, so it probably exaggerates differences between layers. The slab's free faces can set its gap. The melt's height is fixed by an assumed volume for each oxide, which the added thickness mostly repeats.", "note": "This is one small glass. Its step scatters from glass to glass by 0.6 to 1.2 V, depending on the layer, so only the mean of many is a prediction. A state's shares are as the DFT code divides it among the atoms, and another division would give other shares.", "zero_of_the_shifts": "The blank only adds HfO₂ to HfO₂, which should shift nothing, yet its vacuum step lies 0.26 ± 0.05 V from that of the stack with no layer, for an unknown cause. So the zero of these shifts is unsure by about that much, and those from the blank were mostly more negative than the measured ones.", "r2SCAN": {"vacuum_step_hafnia_less_silica_eV": -0.872, "slab_gap_eV": 1.887, "highest_filled_state_shares": {"O": 0.94, "Si": 0.0, "Hf": 0.06, "Hg": 0.0, "Ta": 0.0}, "lowest_empty_state_shares": {"O": 0.48, "Si": 0.01, "Hf": 0.01, "Hg": 0.46, "Ta": 0.04}, "threshold_shift_V": -0.824, "largest_force_left_eV_per_angstrom": 1.062, "dopants": {"Hg": {"effective_coordination_number": 2.52, "oxygen_bond_angstrom": 2.107, "share_of_its_oxygens_on_Si": 0.33, "share_of_its_oxygens_on_Hf": 0.44}, "Ta": {"effective_coordination_number": 5.34, "oxygen_bond_angstrom": 1.966, "share_of_its_oxygens_on_Si": 0.15, "share_of_its_oxygens_on_Hf": 0.6}}, "Si_O_Si_bridges": 43, "oxygens_on_one_Si": 10, "O_O_bonds": 0}, "structure_from_the_learned_potentials": {"cell_angstrom": [10.5, 10.5, 30.0], "elements": "O O O O O Si Si O O O O O O O Si O O Si O O O Si Si Si Si O O Si O O O Si O Si O O O O O O O Si O O O Si O Si O O Si Si O O Si O Si O O Si Si O O O Si O Si O O Si O Si O O O O Hf Hf O Hf Hf O O O O O O O O Hf O O Hf Hf O Hf O Hf Hf O O O Hf O Hf Hf O Hf O Hf O O O O Hf O Hf Hf O Hf O Hf O Hf O O O O O O O O O O O O O O O Hf Hf Hf O O O O O Hg O Hg Hg O O O O O O O Ta Ta Ta O Hg Ta O O", "tags": "0001000011000001111000010111010011111001001001101011111011010011100111102112122122111112222121222111112112221121221212221112111222121122212121121111111111111111111111", "positions_angstrom": [[8.595, 2.858, 5.488], [7.49, 2.323, 7.798], [4.572, 2.184, 8.082], [0.205, 4.38, 15.452], [8.938, 7.068, 8.739], [7.246, 3.088, 6.389], [4.482, 1.883, 6.493], [7.182, 4.684, 6.671], [6.83, 3.269, 12.275], [4.531, 0.434, 9.921], [0.291, 10.341, 8.152], [3.583, 8.041, 6.036], [9.866, 8.601, 6.446], [5.073, 6.066, 6.6], [10.054, 2.414, 6.09], [0.798, 5.147, 12.747], [2.802, 6.639, 11.901], [4.622, 2.054, 9.679], [3.347, 2.554, 10.56], [5.875, 2.416, 5.809], [7.478, 7.368, 6.638], [3.532, 6.531, 6.64], [8.811, 2.454, 8.72], [3.623, 9.582, 9.761], [6.568, 6.095, 7.174], [8.544, 3.488, 9.896], [2.258, 9.47, 10.635], [3.364, 2.845, 12.172], [2.935, 6.519, 8.16], [3.669, 5.07, 9.994], [10.207, 0.818, 5.752], [3.209, 9.513, 6.623], [3.956, 4.339, 12.464], [6.478, 9.8, 13.744], [9.248, 3.521, 13.035], [1.923, 2.667, 12.825], [8.978, 1.121, 9.604], [2.65, 5.409, 5.826], [6.499, 6.269, 8.795], [5.928, 2.999, 10.026], [4.184, 0.282, 6.248], [2.167, 3.931, 6.367], [1.13, 5.662, 10.094], [8.343, 9.506, 8.265], [10.048, 2.59, 7.7], [7.713, 6.626, 9.797], [8.014, 5.276, 16.333], [9.527, 10.202, 9.162], [7.591, 5.378, 10.854], [0.786, 3.398, 5.664], [3.971, 5.618, 11.489], [0.833, 9.188, 11.395], [10.049, 9.454, 10.452], [4.655, 8.436, 10.243], [1.244, 6.216, 11.672], [2.064, 4.099, 8.002], [5.759, 7.946, 11.308], [0.753, 10.159, 12.669], [1.741, 9.798, 6.028], [7.19, 3.764, 10.766], [8.673, 8.107, 7.47], [3.147, 9.31, 8.226], [0.52, 7.645, 11.812], [4.535, 7.267, 15.895], [2.696, 1.576, 17.46], [3.262, 2.797, 5.962], [2.335, 5.307, 9.072], [7.259, 7.914, 10.669], [4.509, 1.886, 12.785], [6.057, 2.156, 13.217], [5.796, 8.79, 12.659], [0.245, 10.005, 6.562], [4.004, 2.764, 24.446], [2.607, 2.276, 20.546], [2.253, 9.046, 16.115], [1.563, 2.763, 24.506], [4.421, 0.994, 20.284], [2.712, 4.513, 24.08], [9.212, 8.012, 22.492], [9.529, 8.197, 20.373], [0.124, 6.262, 22.982], [9.253, 9.768, 24.442], [5.344, 6.344, 20.82], [7.009, 1.093, 17.056], [0.334, 8.224, 18.931], [5.179, 9.617, 20.908], [2.81, 10.158, 20.273], [9.252, 2.767, 24.444], [6.811, 2.765, 24.499], [2.711, 1.013, 24.08], [6.492, 1.015, 22.681], [8.856, 0.402, 18.715], [7.958, 4.514, 24.073], [3.009, 4.247, 20.586], [1.562, 9.761, 24.505], [0.125, 2.764, 22.976], [9.215, 1.021, 22.488], [1.173, 0.853, 20.145], [4.191, 9.236, 16.373], [5.207, 9.409, 18.061], [1.224, 4.499, 19.429], [10.498, 9.866, 20.933], [2.711, 8.012, 24.082], [6.051, 6.05, 18.081], [1.444, 6.642, 19.01], [5.373, 6.265, 22.972], [6.488, 4.515, 22.682], [7.959, 8.014, 24.074], [7.992, 5.562, 19.587], [5.377, 2.367, 16.585], [3.964, 1.015, 22.494], [6.448, 3.336, 18.088], [6.812, 6.265, 24.497], [4.005, 9.767, 24.451], [9.648, 4.345, 20.158], [3.963, 8.019, 22.495], [4.125, 7.926, 20.348], [7.961, 1.015, 24.071], [1.24, 1.014, 22.69], [0.127, 9.762, 22.975], [10.016, 5.836, 18.058], [6.17, 4.597, 19.732], [1.909, 2.948, 17.053], [5.374, 2.764, 22.973], [4.05, 1.821, 18.387], [4.113, 4.675, 19.049], [0.026, 2.63, 20.88], [1.238, 4.515, 22.694], [1.564, 6.262, 24.512], [4.007, 6.265, 24.448], [6.453, 0.929, 19.576], [6.812, 9.766, 24.5], [2.603, 6.423, 20.698], [3.336, 7.489, 18.512], [9.209, 4.521, 22.489], [3.96, 4.519, 22.492], [9.253, 6.264, 24.453], [5.085, 3.024, 20.847], [1.24, 8.009, 22.693], [7.195, 9.679, 18.182], [5.373, 9.766, 22.976], [4.114, 5.776, 17.265], [7.788, 8.124, 16.984], [6.489, 8.016, 22.683], [7.834, 3.203, 20.261], [3.616, 0.993, 16.215], [9.619, 3.242, 18.244], [1.588, 9.657, 14.4], [10.34, 6.301, 20.81], [8.007, 5.09, 13.781], [6.15, 6.529, 14.721], [0.065, 1.758, 14.623], [5.347, 6.416, 11.686], [4.516, 4.144, 16.286], [7.768, 8.387, 19.596], [6.165, 2.581, 14.744], [5.407, 9.879, 14.941], [7.932, 9.306, 14.244], [7.821, 1.974, 18.753], [0.389, 3.434, 13.78], [0.549, 4.256, 17.292], [1.518, 0.774, 18.198], [9.177, 0.354, 14.477], [7.978, 6.382, 17.716], [6.756, 0.716, 12.967], [2.001, 5.64, 17.25]]}, "structure_after_r2SCAN": {"cell_angstrom": [10.5, 10.5, 30.0], "elements": "O O O O O Si Si O O O O O O O Si O O Si O O O Si Si Si Si O O Si O O O Si O Si O O O O O O O Si O O O Si O Si O O Si Si O O Si O Si O O Si Si O O O Si O Si O O Si O Si O O O O Hf Hf O Hf Hf O O O O O O O O Hf O O Hf Hf O Hf O Hf Hf O O O Hf O Hf Hf O Hf O Hf O O O O Hf O Hf Hf O Hf O Hf O Hf O O O O O O O O O O O O O O O Hf Hf Hf O O O O O Hg O Hg Hg O O O O O O O Ta Ta Ta O Hg Ta O O", "tags": "0001000011000001111000010111010011111001001001101011111011010011100111102112122122111112222121222111112112221121221212221112111222121122212121121111111111111111111111", "positions_angstrom": [[8.595, 2.858, 5.488], [7.49, 2.323, 7.798], [4.572, 2.184, 8.082], [1.185, 4.46, 15.367], [8.938, 7.068, 8.739], [7.246, 3.088, 6.389], [4.482, 1.883, 6.493], [7.182, 4.684, 6.671], [7.14, 3.551, 12.3], [4.554, 0.421, 9.903], [0.291, 10.341, 8.152], [3.583, 8.041, 6.036], [9.866, 8.601, 6.446], [5.073, 6.066, 6.6], [10.054, 2.414, 6.09], [0.732, 4.931, 12.631], [2.731, 6.541, 12.01], [4.756, 2.038, 9.675], [3.591, 2.568, 10.678], [5.875, 2.416, 5.809], [7.478, 7.368, 6.638], [3.532, 6.531, 6.64], [8.811, 2.454, 8.72], [3.618, 9.583, 9.75], [6.568, 6.095, 7.174], [8.639, 3.577, 9.835], [2.27, 9.41, 10.647], [3.753, 2.889, 12.262], [2.935, 6.519, 8.16], [3.655, 5.122, 10.054], [10.207, 0.818, 5.752], [3.209, 9.513, 6.623], [4.196, 4.42, 12.514], [6.877, 10.032, 13.416], [9.505, 3.098, 13.447], [2.336, 2.58, 12.956], [8.959, 1.124, 9.607], [2.65, 5.409, 5.826], [6.499, 6.269, 8.795], [6.08, 2.957, 10.08], [4.184, 0.282, 6.248], [2.167, 3.931, 6.367], [1.112, 5.631, 10.062], [8.343, 9.506, 8.265], [10.048, 2.59, 7.7], [7.716, 6.678, 9.77], [9.158, 6.281, 15.8], [9.527, 10.202, 9.162], [7.654, 5.478, 10.846], [0.786, 3.398, 5.664], [4.01, 5.688, 11.538], [0.848, 9.089, 11.413], [10.081, 9.513, 10.497], [4.657, 8.447, 10.221], [1.195, 6.107, 11.65], [2.064, 4.099, 8.002], [5.796, 8.045, 11.27], [0.901, 9.92, 12.805], [1.741, 9.798, 6.028], [7.313, 3.877, 10.724], [8.673, 8.107, 7.47], [3.147, 9.31, 8.226], [0.452, 7.534, 11.749], [5.688, 7.794, 15.745], [3.848, 2.143, 17.377], [3.262, 2.797, 5.962], [2.335, 5.307, 9.072], [7.269, 7.996, 10.588], [4.947, 2.03, 12.931], [6.533, 2.314, 13.174], [6.005, 9.034, 12.527], [0.245, 10.005, 6.562], [5.403, 3.445, 24.258], [3.949, 3.012, 20.438], [3.203, 9.358, 15.954], [2.962, 3.444, 24.319], [5.772, 1.686, 20.154], [4.111, 5.193, 23.893], [10.611, 8.693, 22.304], [10.877, 8.856, 20.189], [1.523, 6.943, 22.794], [10.652, 10.448, 24.255], [6.682, 7.03, 20.577], [8.354, 1.712, 16.884], [1.589, 8.805, 18.673], [6.593, 10.272, 20.69], [4.203, 10.825, 20.115], [10.651, 3.448, 24.257], [8.21, 3.445, 24.312], [4.11, 1.693, 23.892], [7.891, 1.696, 22.494], [10.068, 1.007, 18.729], [9.357, 5.195, 23.886], [4.355, 4.953, 20.447], [2.962, 10.442, 24.317], [1.524, 3.445, 22.788], [10.614, 1.702, 22.301], [2.531, 1.532, 20.123], [5.077, 9.698, 16.395], [6.386, 10.006, 17.958], [2.433, 5.18, 19.156], [11.893, 10.488, 20.742], [4.11, 8.692, 23.894], [7.402, 6.676, 17.813], [2.764, 7.293, 18.73], [6.773, 6.946, 22.784], [7.887, 5.196, 22.495], [9.358, 8.694, 23.886], [9.364, 6.196, 19.292], [6.575, 2.813, 16.654], [5.363, 1.696, 22.307], [7.798, 3.966, 17.908], [8.211, 6.946, 24.31], [5.404, 10.448, 24.264], [10.943, 5.0, 20.123], [5.362, 8.699, 22.308], [5.448, 8.649, 20.135], [9.36, 1.696, 23.884], [2.639, 1.694, 22.503], [1.526, 10.443, 22.788], [11.189, 6.47, 17.471], [7.503, 5.254, 19.561], [3.142, 3.507, 16.873], [6.773, 3.445, 22.786], [5.238, 2.515, 18.245], [5.432, 5.338, 18.862], [1.373, 3.298, 20.694], [2.637, 5.196, 22.507], [2.964, 6.943, 24.325], [5.406, 6.946, 24.261], [7.689, 1.612, 19.327], [8.212, 10.446, 24.312], [3.919, 7.099, 20.414], [4.606, 8.163, 18.213], [10.608, 5.201, 22.302], [5.36, 5.199, 22.304], [10.652, 6.944, 24.266], [6.443, 3.737, 20.637], [2.639, 8.69, 22.506], [8.308, 10.392, 18.222], [6.772, 10.446, 22.789], [5.399, 6.267, 17.027], [8.974, 8.903, 16.761], [7.889, 8.696, 22.496], [9.146, 3.857, 20.107], [4.71, 1.359, 16.24], [10.873, 3.849, 18.123], [2.097, 9.607, 14.362], [11.672, 6.968, 20.583], [8.571, 4.48, 14.766], [7.638, 7.672, 14.867], [0.617, 1.674, 14.821], [5.335, 6.576, 11.776], [5.923, 4.638, 16.118], [9.146, 8.782, 19.226], [6.925, 2.68, 14.672], [6.144, 10.242, 14.791], [8.344, 9.382, 13.738], [9.242, 2.67, 18.555], [0.822, 3.309, 13.857], [1.775, 4.84, 17.11], [2.686, 1.406, 18.172], [9.622, 0.369, 14.436], [9.241, 7.187, 17.532], [7.204, 0.928, 12.673], [3.283, 6.174, 16.978]]}, "run_times": ["melt and quench of 2 cells with the learned potential PET-MAD, 64 runs (166 atoms): 2,967 to 5,848 s each on 4 vCPUs (AMD EPYC, Intel Xeon).", "r²SCAN relaxation, 120 runs (166 atoms): 178 to 1,209 s each on 16 vCPUs (AMD EPYC, Intel Xeon).", "HSE06 single point, 3 runs (166 atoms): 631 to 930 s each on 16 vCPUs (AMD EPYC, Intel Xeon)."]}